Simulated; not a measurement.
{"formula": "Cs2TlBiF6", "space_group": "Fm-3m", "property": "phonon spectrum", "method": {"name": "harmonic phonons by finite displacements in r²SCAN", "program": "Our DFT code for the forces and phonopy 4.13 for the interpolation, with our own scripts for the force constants and sums", "known_error": "In our tests of r²SCAN, 11 of 136 crystals with a measured structure had an imaginary mode, and in 7 crystals whose lowest mode was at 20i to 73i cm⁻¹, VASP's lay within 9 cm⁻¹ of it."}, "notes": ["The force constants are from frozen waves at 8 distinct wavevectors, on a superlattice that is at least 27 Å across.", "The LO–TO splitting is from Born charges and ε∞ found by perturbation theory in our DFT code with r²SCAN.", "The zone's boundary is listed only where a wave doubles the cell.", "The dispersion's lines are in the reciprocal axes of the conventional cell, and run from Γ up to the wave that doubles the primitive cell. At ζ = 0 the longitudinal modes have their shift for that direction.", "A negative frequency is an imaginary one.", "The vibrations are calculated without spin–orbit coupling, which can shift them with such heavy atoms.", "The remaining notes are on the crystal's structure and ground state.", "A real form can lie above another if it is made at high pressure or temperature. DFT can also misrank two forms, as r²SCAN puts rutile above anatase, and hcp Co above bcc.", "Without spin–orbit coupling, the gap in r²SCAN of a compound of Pb, Bi or Po can be far wider than the real one, as it is in PbTe and Bi₂Te₃.", "With spin–orbit coupling a gap in r²SCAN is usually too narrow, so it needn't be nearer the real one than the gap without."], "caution": "Some of these results are doubtful; see the notes after them.", "values": {"has_imaginary_modes": true, "most_imaginary_frequency_cm-1": -71, "most_imaginary_at": "Γ", "highest_frequency_cm-1": 457, "optical_frequencies_at_gamma_cm-1": [-71, -71, -71, -61, -61, -61, 26, 26, 26, 30, 30, 30, 48, 48, 48, 83, 83, 83, 137, 137, 137, 245, 245, 245, 365, 365, 457], "frequencies_at_zone_boundary_cm-1": {"X": [-69, -45, -45, -45, -45, -6, -6, 23, 26, 27, 27, 30, 30, 51, 51, 52, 53, 57, 92, 92, 103, 114, 114, 160, 246, 246, 259, 365, 405, 452], "L": [-65, -65, -65, -49, -49, 10, 15, 15, 24, 24, 32, 34, 60, 66, 66, 67, 67, 71, 93, 93, 116, 123, 123, 147, 287, 287, 339, 339, 392, 445]}, "dispersion_cm-1": {"(ζ, 0, 0)": {"ζ = 0": [-71, -71, -71, -61, -61, -58, 0, 0, 0, 26, 26, 26, 29, 29, 29, 48, 48, 53, 83, 83, 100, 137, 137, 137, 245, 245, 365, 365, 381, 457], "ζ = 1/2": [-70, -64, -64, -51, -51, 13, 13, 17, 17, 27, 27, 40, 40, 42, 50, 50, 50, 72, 85, 85, 101, 127, 127, 149, 246, 246, 326, 365, 395, 453], "ζ = 1": [-69, -45, -45, -45, -45, -6, -6, 23, 26, 27, 27, 30, 30, 51, 51, 52, 53, 57, 92, 92, 103, 114, 114, 160, 246, 246, 259, 365, 405, 452]}, "(ζ, ζ, 0)": {"ζ = 0": [-71, -71, -71, -61, -61, -58, 0, 0, 0, 26, 26, 26, 29, 29, 29, 48, 48, 53, 83, 83, 100, 137, 137, 137, 245, 245, 365, 365, 381, 457], "ζ = 1/2": [-66, -64, -63, -50, -32, 9, 16, 20, 21, 24, 29, 40, 44, 45, 53, 64, 67, 74, 85, 92, 105, 126, 134, 142, 249, 287, 338, 339, 396, 448], "ζ = 1": [-69, -45, -45, -45, -45, -6, -6, 23, 26, 27, 27, 30, 30, 51, 51, 52, 53, 57, 92, 92, 103, 114, 114, 160, 246, 246, 259, 365, 405, 452]}, "(ζ, ζ, ζ)": {"ζ = 0": [-71, -71, -71, -61, -61, -58, 0, 0, 0, 26, 26, 26, 29, 29, 29, 48, 48, 53, 83, 83, 100, 137, 137, 137, 245, 245, 365, 365, 381, 457], "ζ = 1/4": [-69, -69, -69, -53, -53, 17, 17, 17, 22, 22, 23, 36, 39, 49, 49, 60, 60, 65, 86, 86, 97, 131, 131, 143, 263, 263, 355, 355, 385, 452], "ζ = 1/2": [-65, -65, -65, -49, -49, 10, 15, 15, 24, 24, 32, 34, 60, 66, 66, 67, 67, 71, 93, 93, 116, 123, 123, 147, 287, 287, 339, 339, 392, 445]}}, "density_of_states": {"bin_width_cm-1": 25, "percent_of_modes": [11, 18, 13, 8, 5, 7, 1, 0, 0, 1, 4, 2, 1, 2, 2, 2, 1, 2, 1], "percent_imaginary": 17.7}, "mean_frequency_cm-1": null, "zero_point_energy_meV_per_atom": null, "vibrational_entropy_J_per_K_mol_atoms": null, "isochoric_heat_capacity_J_per_K_mol_atoms": null}, "structure": {"cell": {"a": 9.79}, "sites": [["Cs", "8c", 0.25, 0.25, 0.25], ["Tl", "4a", 0, 0, 0], ["Bi", "4b", 0.5, 0.5, 0.5], ["F", "24e", 0.2698, 0, 0]], "relaxed_in": "r²SCAN", "starting_structure": "a measured one from the Crystallography Open Database"}, "ground_state": {"method": "r²SCAN", "program": "our DFT code", "energy_above_hull_meV_per_atom": 26, "magnetic_order": "none"}, "notes_on_the_results": {"notes": ["There are imaginary modes at 8 of the 8 wavevectors that were calculated. The lowest calculated mode is 71i cm⁻¹ at Γ. It has 100% of its kinetic energy on F. F moves furthest. So the crystal would distort at 0 K, unless zero-point motion prevents it. Heat can make such a structure stable, which harmonic phonons can't show.", "The optical frequencies at Γ are without the shift of the longitudinal modes, which takes none above the highest.", "The sums over the modes don't count as values, since they need every mode to be real. With every imaginary mode, which is 17.7% of all, taken as a real one of the same size, the sums over the zone give a mean frequency of 117 cm⁻¹, a zero-point energy of 21.7 meV per atom, and at 298 K an entropy of 52.1 and a heat capacity of 23.8 J/(K·mol of atoms). The lowest gap in the spectrum runs from 160 to 245 cm⁻¹.", "The remaining notes are on the crystal's structure and ground state.", "Another structure of this formula, one from Alexandria in space group P2_1/c, lies 14 meV per atom below the crystal."]}, "run_times": {"this_property": ["Our DFT code, r²SCAN single point, 5 runs (10 atoms, 4×4×4 k-mesh): 8 to 26 s each on 4 vCPUs (AMD EPYC), summing to 1.7 min.", "Our DFT code, r²SCAN single point, 33 runs: from 8 s (20 atoms, 32 k-points) to 37 s (40 atoms, 16 k-points) on 16 vCPUs, summing to 13 min.", "Our DFT code, r²SCAN DFPT permittivity and Born charges with their ground state (10 atoms, 4×4×4 k-mesh, further k-points of its own for the field's response): 39 s on 4 vCPUs (AMD EPYC).", "phonopy, phonon spectrum and thermal properties from given force constants (10 atoms): 2 s on 4 vCPUs (AMD EPYC).", "phonopy, phonon density of states from given force constants (10 atoms): 3 s on 4 vCPUs (AMD EPYC).", "phonopy, phonon dispersion from given force constants (10 atoms): 2 s on 4 vCPUs (AMD EPYC).", "Together these used 3.6 vCPU-hours."]}}